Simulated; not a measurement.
{"material": "amorphous Hf₀.₉Ti₀.₁O₂ on monolayer WSe₂", "family": "amorphous insulators on monolayer channels", "design": {"channel": "WSe2", "host": "Hf", "guest": "Ti", "share": 0.1, "nitrogen": 0}, "what": "one periodic stack of amorphous Hf₀.₉Ti₀.₁O₂ and monolayer WSe₂, with two interfaces", "formula": "Hf36Ti4W12H8O84Se24", "method": "A stack is periodic, with one perfect trigonal prismatic sheet of 12 formula units between the two faces of a film of the insulator. The film was melted and quenched alone by the learned potential PET-MAD, with every mass set to 25 u, and four hydrogens on each face, which extra anions balance (two H₂O in an oxide). Restraints kept it within 21 Å, the anions apart, and each hydrogen on an anion near its face. That potential, with D3's dispersion, laid the sheet on the film and set the stack's height. Then r²SCAN+rVV10 relaxed its atoms for up to about eight steps at Γ, and r²SCAN at one other k-point lined up the sheet and the film's middle by the potentials at their atoms. The insulator's edges are medians over 6 cells of the glass alone, which PET-MAD quenched and r²SCAN relaxed. They are from PBE0 with 1/ε∞ of exact exchange, in one snapshot of PET-MAD's zero-point and 300 K vibrations. The sheet is cut from the 2H crystal, as r²SCAN+rVV10 relaxes that. Its edges are the free sheet's in HSE06, each moved as spin–orbit coupling moves r²SCAN's. The code is our DFT code, but for the crystal, the spin–orbit shifts and the glass's ε∞, which are VASP's.", "check_against_measurements": {"summary": "This method failed its check, against 20 barriers for holes by photoemission on MoS₂ and WS₂ of one or more layers. A change of insulator was 1.31 eV off (root mean square), where 0.5 was allowed and predicting no change gives 1.28. The values were 1.0 eV off, and the worst, one each of TiO₂ and ZnO, 2.5 eV. Three changes of channel on silica were 0.95 eV off, against 0.57. Six conduction edges by internal photoemission were from 0.4 eV too low to 1.4 eV too high. These figures are from before hydrogen was tethered to the anions in the melt. The channel's gap, which the barrier for electrons subtracts, is unchecked, as are the density, the permittivity and the bonds.", "properties": {}}, "caveats": ["The barriers rest on the dipoles of the film's faces, which the potential and the assumed amount of hydrogen set, and the standard errors leave that out. The potential feels no long-range field, and nothing keeps a film unpolarised. So a stack's barriers are for the film's middle, between faces whose own can differ by 2 eV. An insulator that is grown on a sheet may meet it quite differently, and its screening of the sheet's gap isn't included.", "A stack has a gap if r²SCAN gives it over 0.3 eV at its one k-point. The others are averaged in, and the mean is unsound if they are the majority.", "By our own rule, a cell is partly crystallised if its cations' strongest Bragg peak is over half a perfect crystal's. Glassy ones have 0.15 to 0.4 of it, and some lie between.", "The hybrid's gaps of these glasses can miss those of real films by about 2 eV either way. Silica's is 9.9 eV against a measured 8.9 (Afanas'ev and Stesmans, 2000).", "The quick quench leaves defects in some films, such as molecules of water, or silicon with under four anions."], "this_stack": {"electron_barrier_ev": 1.103, "hole_barrier_ev": 2.961, "r2scan_gap_at_one_k_point_ev": 1.755}, "mean_of_all_stacks": {"electron_barrier_ev": 1.17, "hole_barrier_ev": 2.893, "percent_with_a_gap": 100.0}, "partly_crystallised": false, "strongest_bragg_peak_of_the_cations": 0.472, "closest_pair_across_without_hydrogen": {"atoms": "Se–O", "angstrom": 2.82}, "hydrogens_on_no_anion": 0, "oxygens_with_two_or_more_hydrogens": 0, "quench_ps": 13.8, "structure_from_learned_potential": {"lattice_angstrom": [[11.424, 0.0, 0.0], [-5.712, 9.894, 0.0], [0.0, 0.0, 24.115]], "sites_fractional": [["W", 0.1608, 0.6705, 0.0599], ["Se", 0.8288, 0.3375, 0.9924], ["Se", 0.8275, 0.3368, 0.1286], ["W", 0.3279, 0.0036, 0.0592], ["Se", 0.993, 0.6689, 0.9908], ["Se", 0.9947, 0.6713, 0.1292], ["W", 0.16, 0.1711, 0.0592], ["Se", 0.8257, 0.8361, 0.991], ["Se", 0.8284, 0.8384, 0.1296], ["W", 0.3273, 0.5039, 0.0604], ["Se", 0.9933, 0.1705, 0.9904], ["Se", 0.9941, 0.1696, 0.129], ["W", 0.494, 0.8371, 0.0599], ["Se", 0.1611, 0.5035, 0.9912], ["Se", 0.161, 0.5046, 0.1293], ["W", 0.4929, 0.337, 0.0607], ["Se", 0.1601, 0.0032, 0.9905], ["Se", 0.1595, 0.0032, 0.1266], ["W", 0.66, 0.6722, 0.0615], ["Se", 0.3278, 0.3377, 0.991], ["Se", 0.3257, 0.3359, 0.1292], ["W", 0.827, 0.0035, 0.0599], ["Se", 0.4943, 0.6704, 0.9912], ["Se", 0.4925, 0.6711, 0.1299], ["W", 0.6606, 0.1695, 0.0599], ["Se", 0.3276, 0.8367, 0.9905], ["Se", 0.3273, 0.8381, 0.1287], ["W", 0.8277, 0.505, 0.0607], ["Se", 0.4951, 0.1722, 0.9911], ["Se", 0.4935, 0.1693, 0.1287], ["W", 0.9923, 0.8356, 0.0595], ["Se", 0.6593, 0.506, 0.9938], ["Se", 0.6602, 0.5038, 0.1299], ["W", 0.9954, 0.3368, 0.0605], ["Se", 0.6606, 0.0036, 0.9905], ["Se", 0.6604, 0.0037, 0.1289], ["Ti", 0.7912, 0.0822, 0.3989], ["Hf", 0.3235, 0.4526, 0.5231], ["Hf", 0.6444, 0.5722, 0.7833], ["Hf", 0.7409, 0.5649, 0.6557], ["O", 0.6868, 0.2255, 0.7425], ["O", 0.2205, 0.088, 0.5213], ["O", 0.2381, 0.1507, 0.8623], ["O", 0.7543, 0.25, 0.2632], ["Hf", 0.6238, 0.2811, 0.6015], ["Hf", 0.3816, 0.3557, 0.6688], ["Hf", 0.1861, 0.1171, 0.7833], ["O", 0.5779, 0.2165, 0.4369], ["O", 0.5296, 0.135, 0.8248], ["Hf", 0.1155, 0.7646, 0.6119], ["O", 0.9486, 0.1034, 0.3609], ["O", 0.4561, 0.7383, 0.6642], ["O", 0.2407, 0.2945, 0.4751], ["Hf", 0.268, 0.83, 0.7593], ["Hf", 0.6504, 0.7763, 0.6724], ["O", 0.4824, 0.1344, 0.3351], ["O", 0.2565, 0.8181, 0.6762], ["O", 0.0035, 0.5844, 0.5688], ["O", 0.3668, 0.6099, 0.4751], ["Hf", 0.9842, 0.6238, 0.4879], ["O", 0.9427, 0.5861, 0.3966], ["O", 0.1627, 0.4382, 0.5691], ["O", 0.8296, 0.2697, 0.3927], ["O", 0.0826, 0.9171, 0.3331], ["O", 0.9099, 0.4334, 0.8027], ["O", 0.9965, 0.814, 0.434], ["Ti", 0.2856, 0.0913, 0.5973], ["O", 0.0931, 0.9473, 0.606], ["O", 0.8205, 0.3695, 0.6496], ["O", 0.0712, 0.0998, 0.7105], ["O", 0.4747, 0.9665, 0.7355], ["Hf", 0.9307, 0.9146, 0.3817], ["O", 0.1787, 0.6581, 0.3362], ["Hf", 0.7722, 0.2972, 0.4702], ["O", 0.9411, 0.678, 0.6523], ["O", 0.4382, 0.6555, 0.3691], ["O", 0.2033, 0.2096, 0.3168], ["O", 0.3443, 0.2796, 0.7484], ["O", 0.5859, 0.3706, 0.7873], ["O", 0.0085, 0.8863, 0.7793], ["Hf", 0.7561, 0.5575, 0.3945], ["O", 0.6552, 0.6316, 0.4388], ["O", 0.1533, 0.3974, 0.3914], ["O", 0.1321, 0.8115, 0.5249], ["O", 0.8784, 0.7213, 0.5236], ["Hf", 0.2863, 0.0782, 0.3244], ["O", 0.3754, 0.0205, 0.4729], ["O", 0.3066, 0.1833, 0.3999], ["Hf", 0.7123, 0.3211, 0.8284], ["O", 0.765, 0.0969, 0.4755], ["O", 0.8095, 0.651, 0.836], ["O", 0.7573, 0.0351, 0.7433], ["O", 0.7441, 0.8939, 0.404], ["O", 0.4681, 0.87, 0.441], ["Hf", 0.8905, 0.9617, 0.7507], ["O", 0.9973, 0.1137, 0.8085], ["O", 0.325, 0.9533, 0.5878], ["O", 0.6337, 0.0454, 0.3661], ["O", 0.5838, 0.1173, 0.6474], ["O", 0.2986, 0.9293, 0.3731], ["O", 0.7808, 0.1821, 0.8435], ["O", 0.2872, 0.7216, 0.5833], ["Hf", 0.4851, 0.1848, 0.7394], ["Ti", 0.9633, 0.7139, 0.7959], ["Hf", 0.5568, 0.7425, 0.432], ["O", 0.2207, 0.2258, 0.6167], ["O", 0.1554, 0.4045, 0.8244], ["O", 0.911, 0.9932, 0.5534], ["O", 0.6733, 0.4154, 0.3419], ["Hf", 0.0175, 0.082, 0.6288], ["Hf", 0.9687, 0.3965, 0.582], ["O", 0.4565, 0.2151, 0.5589], ["Hf", 0.6786, 0.6079, 0.5261], ["O", 0.7189, 0.7766, 0.7532], ["O", 0.2921, 0.0243, 0.768], ["O", 0.3632, 0.1463, 0.6663], ["Hf", 0.3167, 0.5274, 0.783], ["O", 0.6436, 0.7821, 0.5161], ["O", 0.7581, 0.2582, 0.5532], ["Hf", 0.6152, 0.026, 0.8002], ["O", 0.3254, 0.7, 0.7821], ["Hf", 0.112, 0.7641, 0.3728], ["O", 0.4849, 0.5644, 0.8188], ["Hf", 0.2769, 0.5702, 0.6347], ["O", 0.9247, 0.2002, 0.6211], ["Hf", 0.9671, 0.2749, 0.8059], ["Hf", 0.3352, 0.8458, 0.5095], ["O", 0.6942, 0.6892, 0.6104], ["Hf", 0.7151, 0.9669, 0.5447], ["Hf", 0.7727, 0.1621, 0.6793], ["Hf", 0.4533, 0.9091, 0.6353], ["O", 0.8109, 0.7225, 0.3404], ["O", 0.5736, 0.3586, 0.6706], ["O", 0.3009, 0.0665, 0.2447], ["Ti", 0.4689, 0.0234, 0.4073], ["O", 0.5771, 0.876, 0.8483], ["O", 0.1366, 0.7887, 0.8368], ["O", 0.0867, 0.5198, 0.6575], ["O", 0.7211, 0.4135, 0.8976], ["O", 0.9654, 0.4275, 0.4936], ["O", 0.7644, 0.4812, 0.4728], ["O", 0.5756, 0.5667, 0.7007], ["O", 0.9487, 0.3008, 0.726], ["O", 0.8112, 0.565, 0.7382], ["O", 0.6726, 0.9577, 0.6317], ["O", 0.5202, 0.9305, 0.5515], ["O", 0.8574, 0.9194, 0.6689], ["O", 0.0713, 0.67, 0.7489], ["Hf", 0.0301, 0.9276, 0.5119], ["Hf", 0.3886, 0.2198, 0.4777], ["Hf", 0.9418, 0.4838, 0.7179], ["O", 0.2903, 0.4626, 0.7033], ["O", 0.0269, 0.0446, 0.446], ["Hf", 0.1469, 0.225, 0.3999], ["O", 0.1819, 0.7008, 0.4465], ["O", 0.4887, 0.4303, 0.5056], ["O", 0.3991, 0.4952, 0.6039], ["O", 0.7024, 0.4789, 0.5798], ["Hf", 0.2528, 0.5924, 0.3946], ["Hf", 0.6813, 0.2469, 0.3347], ["H", 0.7819, 0.2756, 0.2255], ["H", 0.8168, 0.7106, 0.3012], ["H", 0.2406, 0.0397, 0.2134], ["H", 0.1462, 0.2045, 0.2866], ["H", 0.5388, 0.7797, 0.8464], ["H", 0.76, 0.5104, 0.8945], ["H", 0.3273, 0.1695, 0.8724], ["H", 0.1564, 0.8633, 0.8613]]}, "structure_after_r2scan": {"lattice_angstrom": [[11.424, 0.0, 0.0], [-5.712, 9.894, 0.0], [0.0, 0.0, 24.115]], "sites_fractional": [["W", 0.1685, 0.7115, 0.0573], ["Se", 0.8385, 0.3779, 0.9898], ["Se", 0.8353, 0.3774, 0.127], ["W", 0.3359, 0.0446, 0.057], ["Se", 0.0009, 0.7102, 0.9879], ["Se", 0.0023, 0.7117, 0.1268], ["W", 0.1686, 0.2123, 0.0567], ["Se", 0.8341, 0.8778, 0.9879], ["Se", 0.8356, 0.879, 0.1269], ["W", 0.3359, 0.545, 0.0575], ["Se", 0.0019, 0.2122, 0.9877], ["Se", 0.0025, 0.2105, 0.127], ["W", 0.5015, 0.8779, 0.0572], ["Se", 0.1687, 0.5444, 0.9883], ["Se", 0.1701, 0.5461, 0.127], ["W", 0.5013, 0.3773, 0.0575], ["Se", 0.1677, 0.0437, 0.988], ["Se", 0.1674, 0.0446, 0.1248], ["W", 0.6681, 0.7129, 0.0582], ["Se", 0.3358, 0.3787, 0.9876], ["Se", 0.3348, 0.3776, 0.1266], ["W", 0.8356, 0.0452, 0.0572], ["Se", 0.502, 0.7115, 0.988], ["Se", 0.5011, 0.712, 0.1271], ["W", 0.6682, 0.211, 0.0575], ["Se", 0.335, 0.8778, 0.9876], ["Se", 0.3352, 0.8782, 0.1265], ["W", 0.8355, 0.5448, 0.0579], ["Se", 0.502, 0.2114, 0.9879], ["Se", 0.5016, 0.2109, 0.1268], ["W", 0.0002, 0.8765, 0.0571], ["Se", 0.6682, 0.5471, 0.9898], ["Se", 0.6679, 0.5446, 0.127], ["W", 0.0038, 0.3779, 0.0584], ["Se", 0.6684, 0.0448, 0.9879], ["Se", 0.6683, 0.0443, 0.1265], ["Ti", 0.7896, 0.0708, 0.4], ["Hf", 0.3201, 0.4388, 0.5236], ["Hf", 0.6429, 0.5624, 0.7844], ["Hf", 0.7392, 0.5526, 0.6565], ["O", 0.6836, 0.2128, 0.7429], ["O", 0.2178, 0.0744, 0.5222], ["O", 0.2415, 0.1598, 0.861], ["O", 0.7505, 0.2396, 0.2627], ["Hf", 0.6198, 0.2683, 0.6024], ["Hf", 0.3816, 0.3465, 0.6693], ["Hf", 0.1841, 0.1075, 0.7841], ["O", 0.5752, 0.2039, 0.4387], ["O", 0.5272, 0.1245, 0.8244], ["Hf", 0.1141, 0.7512, 0.6127], ["O", 0.9466, 0.0902, 0.3624], ["O", 0.4544, 0.727, 0.6638], ["O", 0.2392, 0.2802, 0.4759], ["Hf", 0.2661, 0.8197, 0.76], ["Hf", 0.6479, 0.7643, 0.6734], ["O", 0.4804, 0.1235, 0.3364], ["O", 0.2544, 0.806, 0.677], ["O", 0.001, 0.5721, 0.569], ["O", 0.3643, 0.5976, 0.4764], ["Hf", 0.9821, 0.6119, 0.4886], ["O", 0.9404, 0.5743, 0.3972], ["O", 0.1603, 0.4258, 0.5696], ["O", 0.827, 0.2581, 0.3932], ["O", 0.0801, 0.9042, 0.3353], ["O", 0.9035, 0.4229, 0.8025], ["O", 0.9914, 0.7997, 0.435], ["Ti", 0.2833, 0.0787, 0.598], ["O", 0.0909, 0.9346, 0.6071], ["O", 0.8182, 0.3599, 0.6502], ["O", 0.0691, 0.0876, 0.711], ["O", 0.4722, 0.9554, 0.7354], ["Hf", 0.9282, 0.9012, 0.3824], ["O", 0.177, 0.6439, 0.3375], ["Hf", 0.7704, 0.2855, 0.4709], ["O", 0.9404, 0.6609, 0.6537], ["O", 0.4366, 0.6429, 0.3708], ["O", 0.2032, 0.1978, 0.3175], ["O", 0.3414, 0.2673, 0.7475], ["O", 0.585, 0.3609, 0.7865], ["O", 0.0068, 0.8759, 0.7813], ["Hf", 0.7537, 0.5454, 0.3956], ["O", 0.6532, 0.6201, 0.4402], ["O", 0.153, 0.3844, 0.3924], ["O", 0.1299, 0.7995, 0.5256], ["O", 0.8759, 0.7087, 0.5247], ["Hf", 0.2838, 0.0646, 0.3246], ["O", 0.3711, 0.0068, 0.4731], ["O", 0.3034, 0.1679, 0.4008], ["Hf", 0.7075, 0.3105, 0.8299], ["O", 0.7646, 0.0856, 0.4766], ["O", 0.8069, 0.6412, 0.8371], ["O", 0.7562, 0.0245, 0.7436], ["O", 0.7407, 0.8819, 0.4043], ["O", 0.4665, 0.8585, 0.4421], ["Hf", 0.8885, 0.9501, 0.7518], ["O", 0.9946, 0.1052, 0.8076], ["O", 0.3228, 0.9408, 0.5886], ["O", 0.6318, 0.0343, 0.3667], ["O", 0.5847, 0.1058, 0.6473], ["O", 0.2978, 0.9157, 0.3729], ["O", 0.7778, 0.1728, 0.8439], ["O", 0.2829, 0.7088, 0.5838], ["Hf", 0.4828, 0.1747, 0.7405], ["Ti", 0.9621, 0.7038, 0.7981], ["Hf", 0.5556, 0.7305, 0.4333], ["O", 0.2193, 0.2138, 0.6178], ["O", 0.1514, 0.3975, 0.8245], ["O", 0.9088, 0.9805, 0.5542], ["O", 0.6722, 0.4017, 0.344], ["Hf", 0.0156, 0.0692, 0.63], ["Hf", 0.9668, 0.3851, 0.5826], ["O", 0.4542, 0.2027, 0.5591], ["Hf", 0.6765, 0.5968, 0.5277], ["O", 0.7146, 0.7657, 0.754], ["O", 0.2894, 0.0139, 0.769], ["O", 0.3645, 0.1345, 0.6661], ["Hf", 0.3144, 0.5162, 0.7837], ["O", 0.641, 0.7711, 0.5177], ["O", 0.7551, 0.2473, 0.5538], ["Hf", 0.6144, 0.0169, 0.8002], ["O", 0.3229, 0.688, 0.7805], ["Hf", 0.1111, 0.7507, 0.3736], ["O", 0.4828, 0.5535, 0.8192], ["Hf", 0.275, 0.5584, 0.6352], ["O", 0.9225, 0.1884, 0.6215], ["Hf", 0.9639, 0.266, 0.8066], ["Hf", 0.3334, 0.8339, 0.5106], ["O", 0.6945, 0.6786, 0.6115], ["Hf", 0.7135, 0.9562, 0.5465], ["Hf", 0.7723, 0.1524, 0.6806], ["Hf", 0.4515, 0.8986, 0.6368], ["O", 0.8064, 0.7095, 0.3413], ["O", 0.5724, 0.3473, 0.6714], ["O", 0.2902, 0.0448, 0.2459], ["Ti", 0.4665, 0.0117, 0.4078], ["O", 0.5708, 0.8642, 0.8468], ["O", 0.1364, 0.7758, 0.8379], ["O", 0.0855, 0.51, 0.6577], ["O", 0.7013, 0.4015, 0.8972], ["O", 0.9633, 0.4143, 0.4939], ["O", 0.7634, 0.4694, 0.4735], ["O", 0.5736, 0.5549, 0.7012], ["O", 0.9476, 0.2925, 0.7266], ["O", 0.8087, 0.5562, 0.739], ["O", 0.6712, 0.9452, 0.6325], ["O", 0.5179, 0.9184, 0.5524], ["O", 0.8551, 0.9077, 0.6701], ["O", 0.0691, 0.6614, 0.7497], ["Hf", 0.0275, 0.9149, 0.5128], ["Hf", 0.3859, 0.2068, 0.4785], ["Hf", 0.9405, 0.4764, 0.718], ["O", 0.2897, 0.4526, 0.7037], ["O", 0.0251, 0.0314, 0.4469], ["Hf", 0.1456, 0.2113, 0.4006], ["O", 0.1803, 0.6889, 0.4472], ["O", 0.4868, 0.4187, 0.5063], ["O", 0.3982, 0.4842, 0.6039], ["O", 0.6988, 0.4663, 0.5806], ["Hf", 0.2513, 0.5792, 0.3961], ["Hf", 0.6794, 0.2339, 0.3346], ["H", 0.7758, 0.275, 0.2259], ["H", 0.8088, 0.6979, 0.3019], ["H", 0.2533, 0.0454, 0.2101], ["H", 0.1494, 0.1973, 0.2867], ["H", 0.5393, 0.7689, 0.8492], ["H", 0.7435, 0.499, 0.897], ["H", 0.3304, 0.1898, 0.8758], ["H", 0.1588, 0.8441, 0.866]]}, "definitions": "The barrier for holes is the channel's valence edge less the insulator's, and that for electrons is the insulator's conduction edge less the channel's. By our own rule, the glass's valence edge passes over one filled level for every 20 anions, which in oxides usually puts it 0.2 to 0.7 eV under the highest, and with nitrogen can put it further. Its conduction edge passes over up to as many empty levels that are spread over fewer than ten atoms.", "run_times": ["r²SCAN and HSE06 on the channel in our DFT code, 2 runs (3 to 12 atoms): 24 to 45 s each on 16 vCPUs (AMD EPYC, Intel Xeon).", "melt, quench and vibrations of the glass with PET-MAD, 6 runs (99 atoms): 1,401 to 1,451 s each on 4 vCPUs (AMD EPYC).", "r²SCAN relaxation of the glass in our DFT code, 6 runs (99 atoms): 182 to 562 s each on 16 vCPUs (AMD EPYC).", "levels of the glass in our DFT code, once with HSE06 and twice with dielectric-dependent PBE0, 6 runs (99 atoms): 435 to 839 s each on 16 vCPUs (AMD EPYC, Intel Xeon).", "melt and quench of the film with PET-MAD, 16 runs (132 atoms): 1,565 to 3,953 s each on 4 vCPUs (AMD EPYC).", "relaxation of the sheet on the film with PET-MAD and D3, 16 runs (168 atoms): 408 to 950 s each on 4 vCPUs (AMD EPYC).", "r²SCAN+rVV10 relaxation of the stack in our DFT code, 16 runs (168 atoms): 95 to 374 s each on 16 vCPUs (AMD EPYC, Intel Xeon)."]}